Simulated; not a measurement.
{"formula": "ScCd2Sn", "space_group": "P4/mmm", "property": "optical response and colour of a metal", "method": {"name": "r²SCAN", "program": "dft", "known_error": "In our tests on 21 metals, its reflectance near 633 nm missed the measured one by 4 percentage points in the median, but by 19 to 28 in copper, TiN and AuAl₂, and in an earlier test by 38 in VN."}, "notes": ["The spectrum is that of independent particles, without local fields or spin–orbit coupling. The free electrons' damping isn't calculated, but taken as 0.1 eV. The transitions between bands are smeared by 0.1 eV, and their lifetimes, which would smooth peaks and dips, are left out.", "A reflectance is a flat surface's at normal incidence, and the colour is that of its mirror reflection in daylight. They and ε are means over polarisations. The film is free-standing and has that mean ε, and the sunlight is AM1.5G. The sphere is far smaller than the wavelength, and a value for a range is a mean over photon energy. The dip is the lowest clear local minimum from 390 to 750 nm, and its place is only rough.", "The lowest plasmon is taken as the first energy at which ε₁ rises through zero with an ε₂ under 2, or under 5 if that zero is sharp. The strongest peak of energy loss can lie far higher. Over 8 eV ε₁ often grazes zero, so the plasmon can be many eV wide, and another zero could have counted. Its energy hasn't been tested against measurement."], "structure": {"cell": {"a": 4.318, "c": 4.661}, "sites": [["Sc", "1a", 0, 0, 0], ["Cd", "2e", 0, 0.5, 0.5], ["Sn", "1c", 0.5, 0.5, 0]], "relaxed_in": "r²SCAN", "starting_structure": "a calculated one from the Open Quantum Materials Database"}, "values": {"unscreened_plasma_energy_of_free_electrons_eV": 5.29, "least_unscreened_plasma_energy_over_polarisations_eV": 4.77, "polarisation_of_plasmon_and_onset": "across c", "lowest_plasmon_eV": 12.18, "interband_onset_eV": null, "reflectance_percent": {"450 nm": 53, "550 nm": 65, "633 nm": 67, "650 nm": 67}, "permittivity_at_633_nm": {"ε1": -13, "ε2": 27}, "dip_in_reflectance": {"wavelength_nm": 430, "reflectance_percent": 51}, "interband_ε2": {"0.5 eV": 22, "0.75 eV": 20, "1 eV": 27, "1.25 eV": 39, "1.5 eV": 45, "2 eV": 25, "3 eV": 13, "5 eV": 7.2}, "plasmonic_quality_−ε1/ε2_at_633_nm": 0.46, "colour_CIELAB": {"L*": 84, "a*": -2, "b*": 10, "C*": 10}, "sunlight_absorbed_by_an_opaque_piece_percent": 36, "daylight_through_a_10_nm_film_percent": 20, "width_of_hyperbolic_range_eV": 0.0, "absorption_of_a_small_sphere_in_water_um2_per_um3": {"400 to 700 nm": 16, "700 to 1350 nm": 3.6}, "mean_interband_ε2_from_800_to_2500_nm": 31}, "ground_state": {"method": "r²SCAN", "program": "dft", "energy_above_hull_meV_per_atom": 0, "magnetic_order": "none"}, "notes_on_the_results": {"notes": ["The free electrons' plasma energy is 5.29 eV (5.5 across c and 4.8 along c). The plasmon is given for light polarised across c, where the crystal conducts best. That polarisation's ε₁ first rises through zero at 0.97 eV, but with an ε₂ of 27 that is too damped to count as a plasmon. The lowest zero that is sharp, or has little loss, is the plasmon at 12.18 eV.", "Up to 8 eV, the mean ε₂ of the transitions between bands has a local peak of 46 at 1.4 eV. For light polarised across c, the ε₂ of the transitions between bands is already over 1 at 0.3 eV, the lowest energy that is looked at, so no onset is given. A clear window, in which it stays under 1 just above the plasmon, is looked for only where the plasmon lies under 5 eV.", "At 633 nm, by axis, ε is −7.8 + 23i across c and −22 + 35i along c. Depending on the polarisation, it reflects 63% across c and 75% along c, a contrast of 11 points by the unrounded values.", "The absorption of a small sphere of it in water has no strong, clear peak between 0.5 and 5 eV, but rises to 70 μm² per μm³ by 5 eV. The sphere's plasmon needs ε₁ near −3.5 and a small ε₂.", "From 0.74 eV to 0.96 eV, ε₁ is negative for one polarisation and positive for another, and that is the widest of several such stretches. But to count as hyperbolic it has to be larger in size than ε₂ in both, and no such range is 0.05 eV wide. Within that stretch it comes nearest at 0.84 eV, where ε is −13 + 25i across c and 13 + 23i along c."]}, "run_times": {"this_property": ["r²SCAN single point with independent-particle optics (4 atoms, 686 k-points, 65 bands, k·p interpolation between the k-points): 45 s on 4 vCPUs (Intel Xeon)."]}}